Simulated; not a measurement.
{"formula": "CrZn2Al8", "space_group": "C2/m", "property": "plasma frequency and Fermi velocity", "method": {"name": "r²SCAN", "program": "The DFT code and BoltzTraP2 26.3.1", "known_error": "In our tests on 28 metals, its plasma frequencies missed the measured ones by 13% in the median and were mostly too high, most of all in the magnets Fe and FeSn, at 1.7 and 2.6 times the measured."}, "notes": ["BoltzTraP2 interpolated the bands from 2740 irreducible k-points. The sums over the Fermi surface are at 300 K, without spin–orbit coupling. The plasma frequency is Drude's, unscreened. All electrons are taken to have one mean free path λ, which isn't calculated. Correlations that make electrons heavier are left out.", "These are the figures of the magnetic order that is given, and can change much with that order.", "The remaining notes are on the crystal's structure and ground state.", "r²SCAN puts the magnetic metals Cr, Fe and Co too low in energy beside many of their compounds, so one that has been made can seem unstable, most of all where that element is among its competing phases.", "r²SCAN can give a metal moments that are too large, or that the real one lacks, and can choose the wrong order."], "caution": "The crystal's structure or ground state is in some doubt; see the notes after the results.", "structure": {"cell": {"a": 14.123, "b": 3.91, "c": 6.319, "beta": 104.3}, "sites": [["Cr", "2a", 0, 0, 0], ["Zn", "4i", 0.279, 0, 0.3779], ["Al", "4i", 0.0915, 0, 0.438], ["Al", "4i", 0.1801, 0, 0.9039], ["Al", "4i", 0.3643, 0, 0.8293], ["Al", "4i", 0.4562, 0, 0.2722]], "relaxed_in": "r²SCAN", "starting_structure": "a calculated one from the Alexandria database"}, "values": {"plasma_frequency_eV": 6.28, "rms_fermi_velocity_1e5_m_per_s": 8.17, "resistivity_times_mean_free_path_1e-16_ohm_m2": 11.0, "lowest_plasma_frequency_eV": 5.56, "highest_plasma_frequency_eV": 6.7, "resistivity_times_mean_free_path_along_best_axis_1e-16_ohm_m2": 9.91, "resistivity_times_mean_free_path_along_worst_axis_1e-16_ohm_m2": 13.1, "spin_polarisation_of_current_percent": 2}, "ground_state": {"method": "r²SCAN", "program": "dft", "energy_above_hull_meV_per_atom": 56, "magnetic_order": "ferromagnetic", "kind_of_order_is_decided_in_this_method": false}, "notes_on_the_results": {"notes": ["The plasma frequency is 6.70 eV along b, 6.51 at 6° from a and 5.56 at 6° from the normal to the ab plane, with a root mean square of 6.28.", "The resistivity times λ is 9.91 × 10⁻¹⁶ Ω m² along b, 10.6 at 5° from a and 13.1 at 5° from the normal to the ab plane, with a harmonic mean of 11.0.", "The mean plasma frequency is 4.49 eV for the majority spin and 4.39 eV for the minority spin, which add in squares. In these sums the two spins have 0.17 and 0.18 states per eV and atom, with root-mean-square velocities of 8.35 and 8.00 × 10⁵ m/s. With one relaxation time, the current's spin polarisation is 2%, in favour of the majority spin.", "The remaining notes are on the crystal's structure and ground state.", "The magnetic order is undecided, since the lowest states are too close to rank with confidence."]}, "run_times": {"this_property": ["r²SCAN single point with band energies, 9 runs (11 atoms, 588 k-points, spin-polarised): from 23 s (bands at 128 k-points) to 66 s (bands at 952 k-points) on 16 vCPUs (Intel Xeon), summing to 6.5 min.", "BoltzTraP2, band interpolation and Boltzmann transport, 4 runs (11 atoms, 15 bands): from 16 s (128 irreducible k-points) to 63 s (2,740 irreducible k-points) on 4 vCPUs (AMD EPYC), summing to 2.0 min.", "Together these used 1.9 vCPU-hours."]}}